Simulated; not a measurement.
{"formula": "BaTeSe2", "space_group": "Pm", "property": "lattice thermal conductivity", "of": {"temperature_K": 300}, "method": {"name": "harmonic phonons by finite displacements in r²SCAN+rVV10", "program": "Our DFT code for the forces and phonopy 4.13 for the interpolation, with our own scripts for the force constants and sums", "known_error": "In our tests of r²SCAN, 11 of 136 crystals with a measured structure had an imaginary mode, and in 7 crystals whose lowest mode was at 20i to 73i cm⁻¹, VASP's lay within 9 cm⁻¹ of it."}, "notes": ["The electrons are smeared by 0.15 eV, which weakens any anomaly that comes from the Fermi surface.", "In a metal an imaginary mode can depend on the functional: in our test on a compound without moments, one of about 70i cm⁻¹ in r²SCAN was a real 75 in PBEsol.", "The k-points can move a metal's low modes far: in our tests a denser mesh raised one by half in one metal, and made a large imaginary one real in another.", "The values leave out spin–orbit coupling."], "caution": "Some of these results are doubtful; see the notes after them.", "structure": {"cell": {"a": 4.281, "b": 5.394, "c": 5.427, "beta": 90.31}, "sites": [["Ba", "1a", 0, 0, 0], ["Te", "1b", 0.3476, 0.5, 0.5375], ["Se", "1a", 0.5024, 0, 0.5003], ["Se", "1b", 0.5079, 0.5, 0.0059]], "relaxed_in": "r²SCAN+rVV10", "starting_structure": "a calculated one from the Alexandria database"}, "values": {"conductivity_W_per_m_K": null}, "ground_state": {"method": "r²SCAN+rVV10", "program": "our DFT code", "energy_above_hull_meV_per_atom": 19, "magnetic_order": "none"}, "notes_on_the_results": {"notes": ["No conductivity was calculated, since the Boltzmann equation needs every phonon to be real.", "The imaginary modes weren't calculated again with more k-points, although too few can make one where the bands are steep.", "There are imaginary modes at 4 of the 8 wavevectors that were calculated. The lowest calculated mode is 104i cm⁻¹ at Γ. It has 61% of its kinetic energy on Te and 37% on Se, and moves the atoms mostly along b. Te moves furthest. So the crystal, as calculated, would distort at 0 K, unless zero-point motion prevents it. Heat can make such a structure stable, which harmonic phonons can't show."]}, "run_times": {"this_property": ["Our DFT code, r²SCAN+rVV10 single point, 65 runs: from 18 s (4 atoms, 1,152 k-points) to 51 s (8 atoms, 576 k-points) on 16 vCPUs, summing to 34 min.", "phonopy, phonon spectrum and thermal properties from given force constants (4 atoms): 1 s on 4 vCPUs (Intel Xeon).", "phonopy, phonon density of states from given force constants (4 atoms): 3 s on 4 vCPUs (Intel Xeon).", "Together these used 9.2 vCPU-hours."]}}